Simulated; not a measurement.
{"formula": "CaSn3S4", "space_group": "Cmmm", "property": "Bader charges", "method": {"name": "r²SCAN, with Bader's analysis of the density", "program": "our DFT code", "known_error": "In our tests on over 100 crystals, our DFT code's and VASP's mean charges of an element differed by 0.01 e in the median, and by about 0.3 e at most, in perchlorates, where our DFT code's match a calculation with all the electrons."}, "notes": ["Sites are numbered by element in the order of the structure's list, and are given only where an element's atoms differ by 0.05 e or more.", "A Bader charge is not an oxidation state: in a salt it's usually smaller, and in an alloy it also counts how the atoms share the space.", "Our own script averages the atoms' charges, and gives any maximum of the density on a bond between two like atoms of a non-metal or metalloid to those atoms.", "Electrons between the atoms, as in an electride, count as an atom's unless the density has a maximum there.", "The values leave out spin–orbit coupling."], "caution": "The crystal's structure or ground state is in some doubt; see the notes after the results.", "values": {"mean_charges_e": {"Ca": 1.52, "Sn": 1.06, "S": -1.18}, "charges_of_unlike_sites_e": {"Sn1": 1.11, "Sn2": 1.04, "S1": -1.22, "S2": -1.14}, "mean_basin_volumes_Å3": {"Ca": 13.6, "Sn": 22.4, "S": 28.6}}, "structure": {"cell": {"a": 8.225, "b": 11.605, "c": 4.094}, "sites": [["Ca", "2a", 0, 0, 0], ["Sn", "2b", 0.5, 0, 0], ["Sn", "4f", 0.25, 0.25, 0.5], ["S", "4h", 0.2432, 0, 0.5], ["S", "4i", 0, 0.2466, 0]], "relaxed_in": "r²SCAN", "starting_structure": "a calculated one from the Alexandria database"}, "ground_state": {"method": "r²SCAN", "program": "our DFT code", "energy_above_hull_meV_per_atom": 95, "magnetic_order": "none"}, "notes_on_the_results": {"notes": ["The remaining notes are on the crystal's structure and ground state.", "Another structure of this formula, one from OQMD in space group Pm, lies 37 meV per atom below the crystal.", "The ground state's bands, in r²SCAN, touch or overlap only slightly, and that functional can close a real gap."]}, "run_times": {"this_property": ["Our DFT code, r²SCAN single point with Bader charges (8 atoms, 224 k-points): 14 s on 4 vCPUs (AMD EPYC)."]}}